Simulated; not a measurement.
{"formula": "EuHgSnS4", "space_group": "Ama2", "property": "Mössbauer parameters", "of": {"nucleus": "119Sn"}, "method": {"name": "r²SCAN+rVV10", "program": "dft", "known_error": "In our tests its isomer shifts missed 27 measured ones by 0.12 mm/s on average, and its splittings were typically a quarter off, and too large for tin(II)."}, "notes": ["The parameters are for atoms at rest. Velocities are for the γ ray of 23.87 keV. The splitting has the sign of eQVzz, for the excited level's tabulated quadrupole moment Q of −132 mb (Stone, IAEA, INDC(NDS)-0833, 2021).", "The hyperfine field rests on the calculated magnetic order, leaves out its orbital and dipolar parts, and isn't given as a value. At Sb in Pd₂MnSb it was 15% too large (Phys. Rev. C 13, OSTI 7362589).", "The isomer shift is against CaSnO₃ or SnO₂, from the density at the nucleus by a straight line that is fitted to the measured shifts of 27 sites. How well it ranks similar crystals hasn't been tested.", "Spin–orbit coupling is left out, which can move the gradients at and beside Eu, Hg and Sn. In our tests it moved some heavy elements' by next to nothing, and Bi's in Bi₂Se₃ by over half.", "The gradients are those of the magnetic state, whose order, uneven filling of the orbitals or slight distortion can give a site a gradient or an asymmetry that the structure's symmetry forbids.", "The remaining notes are on the crystal's structure and ground state.", "r²SCAN can make the volume of a compound of divalent Eu 5% too small.", "r²SCAN puts europium's filled 4f states too high, so the real gap may be much wider than r²SCAN's.", "The ground state's band edges weren't searched for again with spin–orbit coupling, so its gap with that may be too wide. The ground state's two gaps alone don't show whether spin–orbit coupling has inverted the bands.", "With spin–orbit coupling a gap in r²SCAN+rVV10 is usually too narrow, unless the bands are inverted, so it needn't be nearer the real one than the gap without.", "r²SCAN+rVV10 can choose the wrong magnetic order, or give one to a crystal that really has none."], "values": {"sites": {"Sn": {"isomer_shift_mm_per_s": 1.47, "quadrupole_splitting_mm_per_s": 0.74, "Vzz_1e21_V_per_m2": -8.42, "asymmetry": 0.63, "Vzz_axis": "at 13° to its shortest bond (to S)", "contact_hyperfine_field_T": null}}}, "structure": {"cell": {"a": 10.251, "b": 10.302, "c": 6.617}, "sites": [["Eu", "4a", 0, 0, 0], ["Hg", "4b", 0.25, 0.176, 0.4616], ["Sn", "4b", 0.25, 0.2886, 0.9905], ["S", "4b", 0.25, 0.0832, 0.8024], ["S", "4b", 0.25, 0.4468, 0.7313], ["S", "8c", 0.0678, 0.2663, 0.2198]], "relaxed_in": "r²SCAN+rVV10", "starting_structure": "a calculated one from the Open Quantum Materials Database"}, "ground_state": {"method": "r²SCAN+rVV10", "program": "dft", "energy_above_hull_meV_per_atom": 62, "magnetic_order": "antiferromagnetic"}, "notes_on_the_results": {"notes": ["At Sn the calculation gives a contact hyperfine field of zero.", "By Löwdin's projections, Sn's valence shell holds 1.19 s and 1.98 p electrons, of which the p orbital along the axis of Vzz holds 0.69 electrons, and the two across it 0.64 each on average. These counts move charge from anions to cations, so they compare only between sites with like neighbours, and to about 0.03 electron. In our tests an imbalance of under 0.2 electron followed the gradient poorly. In a few test crystals an s electron was worth about +3.6 mm/s of shift, and a p electron −0.4."]}, "run_times": {"this_property": ["r²SCAN+rVV10 single point with electric field gradients (28 atoms, 72 k-points, spin-polarised): 1.8 min on 16 vCPUs (AMD EPYC).", "r²SCAN+rVV10 single point (28 atoms, 72 k-points, spin-polarised): 2.6 min on 16 vCPUs (AMD EPYC).", "Together these used 70 vCPU-minutes."]}}